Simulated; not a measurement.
{"formula": "NbRu6Ga5", "space_group": "Cmmm", "property": "Mössbauer parameters", "of": {"nucleus": "99Ru"}, "method": {"name": "r²SCAN", "program": "dft", "known_error": "In our tests its isomer shifts missed 11 measured ones by 0.06 mm/s on average, of a range of 1.9."}, "notes": ["The parameters are for atoms at rest. Velocities are for the γ ray of 89.4 keV. The coupling is eQVzz, for the excited level's tabulated quadrupole moment Q of +231 mb (Stone, IAEA, INDC(NDS)-0833, 2021). A site's number counts its element's sites in the structure's order.", "The isomer shift is against Ru metal, from the density at the nucleus by a straight line that is fitted to the measured shifts of 11 sites. Four of those are complex ions, which we calculated in salts of our own choice. We haven't compared this nucleus's calculated couplings with measured ones."], "structure": {"cell": {"a": 4.287, "b": 12.785, "c": 6.059}, "sites": [["Nb", "2a", 0, 0, 0], ["Ru", "4l", 0, 0.5, 0.2584], ["Ru", "8n", 0, 0.1704, 0.2521], ["Ga", "2d", 0, 0, 0.5], ["Ga", "4i", 0, 0.3367, 0], ["Ga", "4j", 0, 0.3351, 0.5]], "relaxed_in": "r²SCAN", "starting_structure": "a calculated one from the Alexandria database"}, "values": {"sites": {"Ru1": {"isomer_shift_mm_per_s": -0.46, "quadrupole_coupling_mm_per_s": 0.14, "Vzz_1e21_V_per_m2": 1.84, "asymmetry": 0.51, "Vzz_axis": "along a"}, "Ru2": {"isomer_shift_mm_per_s": -0.54, "quadrupole_coupling_mm_per_s": 0.11, "Vzz_1e21_V_per_m2": 1.44, "asymmetry": 0.75, "Vzz_axis": "at 45° to its shortest bond (to Ga)"}}, "mean_isomer_shift_mm_per_s": -0.51}, "ground_state": {"method": "r²SCAN", "program": "dft", "energy_above_hull_meV_per_atom": 0, "magnetic_order": "none"}, "notes_on_the_results": {"notes": ["At Ru2, a coarser mesh of k-points changes the quadrupole coupling by 0.02 mm/s.", "By Löwdin's projections, Ru1's d orbitals hold 7.49 electrons, and dxy + dx²−y² − (dxz + dyz)/2 − dz² is +0.04, with z along the axis of Vzz; Ru2's d orbitals hold 7.49 electrons, and dxy + dx²−y² − (dxz + dyz)/2 − dz² is +0.04, with z along the axis of Vzz. These counts move charge from anions to cations, so they compare only between sites with like neighbours, and to about 0.03 electron. A positive imbalance makes Vzz more positive, but uneven p orbitals, which aren't counted, often outweigh it."]}, "run_times": {"this_property": ["r²SCAN single point with electric field gradients (12 atoms, 1,050 k-points): 16 s on 16 vCPUs (AMD EPYC).", "r²SCAN single point with electric field gradients (12 atoms, 540 k-points): 30 s on 4 vCPUs (AMD EPYC).", "r²SCAN single point (12 atoms, 540 k-points): 40 s on 4 vCPUs (AMD EPYC).", "Together these used 8.9 vCPU-minutes."]}}